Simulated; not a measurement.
{"material": "amorphous Ta₀.₉Be₀.₁O₂.₃₅ on monolayer MoS₂", "family": "amorphous insulators on monolayer channels", "design": {"channel": "MoS2", "host": "Ta", "guest": "Be", "share": 0.1, "nitrogen": 0}, "what": "one periodic stack of amorphous Ta₀.₉Be₀.₁O₂.₃₅ and monolayer MoS₂, with two interfaces", "formula": "Be3Mo12Ta30H8O82S24", "method": "A stack is periodic, with one perfect trigonal prismatic sheet of 12 formula units between the two faces of a film of the insulator. The film was melted and quenched alone by the learned potential PET-MAD, with every mass set to 25 u, and four hydrogens on each face, which extra anions balance (two H₂O in an oxide). Restraints kept it within 21 Å, the anions apart, and each hydrogen on an anion near its face. That potential, with D3's dispersion, laid the sheet on the film and set the stack's height. Then r²SCAN+rVV10 relaxed its atoms for up to about eight steps at Γ, and r²SCAN at one other k-point lined up the sheet and the film's middle by the potentials at their atoms. The insulator's edges are medians over 6 cells of the glass alone, which PET-MAD quenched and r²SCAN relaxed. They are from PBE0 with 1/ε∞ of exact exchange, in one snapshot of PET-MAD's zero-point and 300 K vibrations. The sheet is cut from the 2H crystal, as r²SCAN+rVV10 relaxes that. Its edges are the free sheet's in HSE06, each moved as spin–orbit coupling moves r²SCAN's. The code is our DFT code, but for the crystal, the spin–orbit shifts and the glass's ε∞, which are VASP's.", "check_against_measurements": {"summary": "This method failed its check, against 20 barriers for holes by photoemission on MoS₂ and WS₂ of one or more layers. A change of insulator was 1.31 eV off (root mean square), where 0.5 was allowed and predicting no change gives 1.28. The values were 1.0 eV off, and the worst, one each of TiO₂ and ZnO, 2.5 eV. Three changes of channel on silica were 0.95 eV off, against 0.57. Six conduction edges by internal photoemission were from 0.4 eV too low to 1.4 eV too high. These figures are from before hydrogen was tethered to the anions in the melt. The channel's gap, which the barrier for electrons subtracts, is unchecked, as are the density, the permittivity and the bonds.", "properties": {}}, "caveats": ["The barriers rest on the dipoles of the film's faces, which the potential and the assumed amount of hydrogen set, and the standard errors leave that out. The potential feels no long-range field, and nothing keeps a film unpolarised. So a stack's barriers are for the film's middle, between faces whose own can differ by 2 eV. An insulator that is grown on a sheet may meet it quite differently, and its screening of the sheet's gap isn't included.", "A stack has a gap if r²SCAN gives it over 0.3 eV at its one k-point. The others are averaged in, and the mean is unsound if they are the majority.", "By our own rule, a cell is partly crystallised if its cations' strongest Bragg peak is over half a perfect crystal's. Glassy ones have 0.15 to 0.4 of it, and some lie between.", "The hybrid's gaps of these glasses can miss those of real films by about 2 eV either way. Silica's is 9.9 eV against a measured 8.9 (Afanas'ev and Stesmans, 2000).", "The quick quench leaves defects in some films, such as molecules of water, or silicon with under four anions."], "this_stack": {"electron_barrier_ev": 1.746, "hole_barrier_ev": 1.63, "r2scan_gap_at_one_k_point_ev": 2.134}, "mean_of_all_stacks": {"electron_barrier_ev": 1.167, "hole_barrier_ev": 2.209, "percent_with_a_gap": 100.0}, "partly_crystallised": false, "strongest_bragg_peak_of_the_cations": 0.257, "closest_pair_across_without_hydrogen": {"atoms": "S–O", "angstrom": 3.06}, "hydrogens_on_no_anion": 0, "oxygens_with_two_or_more_hydrogens": 1, "quench_ps": 14.1, "structure_from_learned_potential": {"lattice_angstrom": [[11.0, 0.0, 0.0], [-5.5, 9.526, 0.0], [0.0, 0.0, 26.663]], "sites_fractional": [["Mo", 0.1786, 0.6747, 0.0593], ["S", 0.845, 0.3414, 0.0008], ["S", 0.8465, 0.3423, 0.1171], ["Mo", 0.3442, 0.0076, 0.0592], ["S", 0.012, 0.6754, 0.0012], ["S", 0.0117, 0.6741, 0.1177], ["Mo", 0.1779, 0.1745, 0.0593], ["S", 0.8462, 0.8434, 0.0026], ["S", 0.8443, 0.8409, 0.1177], ["Mo", 0.344, 0.507, 0.0591], ["S", 0.0113, 0.1745, 0.0012], ["S", 0.0124, 0.1762, 0.1179], ["Mo", 0.5111, 0.8421, 0.0592], ["S", 0.1782, 0.5083, 0.0008], ["S", 0.1779, 0.508, 0.1175], ["Mo", 0.5111, 0.3415, 0.0589], ["S", 0.1781, 0.008, 0.0012], ["S", 0.1786, 0.0091, 0.1179], ["Mo", 0.6781, 0.6738, 0.0594], ["S", 0.3441, 0.3407, 0.0007], ["S", 0.3444, 0.3406, 0.1172], ["Mo", 0.8451, 0.0095, 0.06], ["S", 0.5117, 0.6745, 0.0012], ["S", 0.5116, 0.6756, 0.1171], ["Mo", 0.6782, 0.175, 0.0592], ["S", 0.3447, 0.8415, 0.0009], ["S", 0.3444, 0.8416, 0.1175], ["Mo", 0.8447, 0.5079, 0.0591], ["S", 0.5111, 0.1744, 0.001], ["S", 0.5108, 0.1755, 0.1171], ["Mo", 0.0128, 0.8418, 0.0599], ["S", 0.6781, 0.5082, 0.0008], ["S", 0.6778, 0.5076, 0.1175], ["Mo", 0.0122, 0.3415, 0.059], ["S", 0.6787, 0.0085, 0.0012], ["S", 0.6775, 0.0088, 0.118], ["O", 0.8184, 0.0176, 0.8688], ["O", 0.0987, 0.7302, 0.3452], ["O", 0.4697, 0.6746, 0.5174], ["O", 0.4208, 0.2484, 0.5943], ["O", 0.6887, 0.243, 0.2209], ["Ta", 0.3658, 0.0807, 0.5671], ["Ta", 0.4983, 0.5073, 0.5113], ["O", 0.5554, 0.8665, 0.594], ["O", 0.8135, 0.9192, 0.5777], ["O", 0.557, 0.3823, 0.2587], ["O", 0.3938, 0.0445, 0.7547], ["O", 0.6431, 0.0614, 0.6963], ["O", 0.9282, 0.5743, 0.6391], ["Ta", 0.7198, 0.1884, 0.7548], ["O", 0.1836, 0.7578, 0.6546], ["O", 0.9634, 0.7836, 0.5619], ["O", 0.1954, 0.0166, 0.5339], ["Ta", 0.6793, 0.3014, 0.2859], ["Ta", 0.0566, 0.7039, 0.5093], ["Ta", 0.3286, 0.7738, 0.6128], ["O", 0.3936, 0.9731, 0.6152], ["O", 0.8052, 0.4905, 0.3036], ["O", 0.6574, 0.6381, 0.5567], ["O", 0.4486, 0.0624, 0.4218], ["O", 0.7206, 0.1693, 0.6042], ["Ta", 0.3421, 0.513, 0.6554], ["O", 0.9084, 0.1148, 0.6547], ["O", 0.6894, 0.4169, 0.6031], ["O", 0.5095, 0.1869, 0.3237], ["O", 0.827, 0.6808, 0.3978], ["O", 0.7028, 0.8618, 0.685], ["Ta", 0.9134, 0.6072, 0.3585], ["O", 0.2362, 0.4988, 0.393], ["Be", 0.7382, 0.4164, 0.4998], ["O", 0.1839, 0.3316, 0.6353], ["O", 0.8976, 0.2816, 0.7906], ["Ta", 0.7766, 0.767, 0.7226], ["O", 0.722, 0.7844, 0.4735], ["Ta", 0.8137, 0.8476, 0.2743], ["O", 0.0351, 0.8105, 0.4593], ["O", 0.978, 0.9984, 0.4878], ["Ta", 0.7155, 0.0077, 0.6432], ["O", 0.7467, 0.2893, 0.476], ["O", 0.7517, 0.9557, 0.309], ["O", 0.1163, 0.6173, 0.4625], ["O", 0.2871, 0.4733, 0.7239], ["O", 0.0622, 0.5117, 0.7266], ["O", 0.8763, 0.5439, 0.5236], ["O", 0.2604, 0.1688, 0.7072], ["Ta", 0.0688, 0.4401, 0.4304], ["O", 0.4197, 0.7271, 0.7774], ["O", 0.6035, 0.0166, 0.7913], ["Ta", 0.3979, 0.8855, 0.7852], ["O", 0.0121, 0.1819, 0.3026], ["O", 0.1994, 0.7822, 0.7574], ["O", 0.0662, 0.2218, 0.7389], ["O", 0.9135, 0.9627, 0.226], ["O", 0.7717, 0.8356, 0.7895], ["Ta", 0.1376, 0.3707, 0.5647], ["O", 0.8939, 0.9792, 0.3891], ["O", 0.9657, 0.9424, 0.7135], ["O", 0.8191, 0.3183, 0.6942], ["Ta", 0.0614, 0.6765, 0.7104], ["Ta", 0.7046, 0.8239, 0.8551], ["Ta", 0.8226, 0.3559, 0.6272], ["O", 0.4732, 0.5224, 0.4411], ["O", 0.3966, 0.7094, 0.6666], ["O", 0.5474, 0.6295, 0.8403], ["Ta", 0.433, 0.5479, 0.7843], ["Ta", 0.8333, 0.1063, 0.3591], ["Ta", 0.3819, 0.4594, 0.3793], ["O", 0.4899, 0.0962, 0.5169], ["O", 0.539, 0.3054, 0.684], ["O", 0.216, 0.7611, 0.5516], ["Be", 0.0933, 0.8603, 0.3268], ["O", 0.2705, 0.5688, 0.5934], ["Ta", 0.6414, 0.8239, 0.5363], ["Ta", 0.3755, 0.1275, 0.3737], ["O", 0.6277, 0.2779, 0.7733], ["O", 0.9862, 0.3924, 0.5899], ["Ta", 0.6162, 0.1055, 0.4657], ["O", 0.1057, 0.0319, 0.6226], ["O", 0.3198, 0.3912, 0.5363], ["O", 0.7771, 0.6972, 0.6522], ["O", 0.9038, 0.6847, 0.7327], ["O", 0.0877, 0.3799, 0.4929], ["O", 0.4212, 0.365, 0.7826], ["O", 0.6876, 0.0669, 0.403], ["O", 0.535, 0.5908, 0.3407], ["Ta", 0.0762, 0.1105, 0.6825], ["O", 0.359, 0.276, 0.3982], ["O", 0.9262, 0.4746, 0.3972], ["Ta", 0.8882, 0.8582, 0.4392], ["O", 0.942, 0.8064, 0.3078], ["Ta", 0.4911, 0.5025, 0.2723], ["O", 0.5503, 0.8292, 0.8919], ["O", 0.3229, 0.3742, 0.3117], ["Ta", 0.0921, 0.3838, 0.7662], ["O", 0.6553, 0.6779, 0.2509], ["Be", 0.527, 0.3641, 0.6318], ["Ta", 0.4355, 0.2317, 0.7402], ["Ta", 0.0139, 0.9946, 0.5588], ["O", 0.5871, 0.6164, 0.7383], ["O", 0.5978, 0.4133, 0.5], ["O", 0.9756, 0.2615, 0.3962], ["O", 0.7979, 0.7543, 0.8944], ["O", 0.228, 0.4543, 0.8156], ["O", 0.039, 0.1773, 0.5597], ["O", 0.2084, 0.0037, 0.3446], ["Ta", 0.8102, 0.6251, 0.5977], ["O", 0.7748, 0.2224, 0.3167], ["O", 0.66, 0.9845, 0.5001], ["O", 0.3586, 0.8875, 0.853], ["O", 0.3765, 0.5094, 0.221], ["O", 0.4861, 0.4868, 0.6386], ["H", 0.9976, 0.1353, 0.2701], ["H", 0.6366, 0.247, 0.1923], ["H", 0.1122, 0.2469, 0.3069], ["H", 0.4089, 0.5711, 0.1921], ["H", 0.851, 0.107, 0.8528], ["H", 0.8756, 0.8105, 0.9163], ["H", 0.4712, 0.735, 0.8938], ["H", 0.4291, 0.887, 0.8756]]}, "structure_after_r2scan": {"lattice_angstrom": [[11.0, 0.0, 0.0], [-5.5, 9.526, 0.0], [0.0, 0.0, 26.663]], "sites_fractional": [["Mo", 0.2164, 0.6934, 0.0587], ["S", 0.8831, 0.3601, 0.0001], ["S", 0.8834, 0.36, 0.1172], ["Mo", 0.3823, 0.0261, 0.0587], ["S", 0.0495, 0.6937, 0.0004], ["S", 0.0498, 0.6927, 0.1176], ["Mo", 0.2162, 0.1932, 0.059], ["S", 0.8843, 0.8614, 0.0017], ["S", 0.8831, 0.8598, 0.1179], ["Mo", 0.3826, 0.5263, 0.0589], ["S", 0.0491, 0.1928, 0.0005], ["S", 0.0501, 0.1941, 0.1178], ["Mo", 0.5499, 0.8606, 0.0589], ["S", 0.2165, 0.5267, 0.0], ["S", 0.2156, 0.5267, 0.1172], ["Mo", 0.5498, 0.3609, 0.0585], ["S", 0.2158, 0.0263, 0.0004], ["S", 0.2168, 0.027, 0.1177], ["Mo", 0.7168, 0.693, 0.0593], ["S", 0.3824, 0.3599, 0.0001], ["S", 0.3832, 0.3598, 0.1173], ["Mo", 0.8829, 0.0273, 0.0596], ["S", 0.5503, 0.6931, 0.0007], ["S", 0.5496, 0.6938, 0.1174], ["Mo", 0.7168, 0.1932, 0.0587], ["S", 0.3834, 0.8601, 0.0], ["S", 0.3827, 0.8599, 0.1173], ["Mo", 0.8828, 0.5266, 0.0589], ["S", 0.5496, 0.1933, 0.0001], ["S", 0.5492, 0.1938, 0.1164], ["Mo", 0.0503, 0.8602, 0.0595], ["S", 0.7167, 0.5275, 0.0002], ["S", 0.7162, 0.5261, 0.1177], ["Mo", 0.0497, 0.36, 0.0587], ["S", 0.7168, 0.0266, 0.0003], ["S", 0.716, 0.0271, 0.1178], ["O", 0.8045, 0.0038, 0.8688], ["O", 0.0882, 0.7285, 0.3493], ["O", 0.4538, 0.6699, 0.5215], ["O", 0.406, 0.2367, 0.5919], ["O", 0.6852, 0.2447, 0.2227], ["Ta", 0.3307, 0.0598, 0.5713], ["Ta", 0.484, 0.5054, 0.5104], ["O", 0.5462, 0.8637, 0.5946], ["O", 0.8012, 0.9136, 0.5784], ["O", 0.5516, 0.3864, 0.2596], ["O", 0.383, 0.0424, 0.7596], ["O", 0.6368, 0.055, 0.6947], ["O", 0.9114, 0.5646, 0.6389], ["Ta", 0.715, 0.1805, 0.753], ["O", 0.1696, 0.7378, 0.6538], ["O", 0.9492, 0.7778, 0.5637], ["O", 0.1728, 0.9968, 0.527], ["Ta", 0.6731, 0.3071, 0.2865], ["Ta", 0.0453, 0.7071, 0.5092], ["Ta", 0.3204, 0.7681, 0.6126], ["O", 0.3757, 0.9639, 0.6197], ["O", 0.8052, 0.495, 0.3032], ["O", 0.646, 0.635, 0.5563], ["O", 0.4308, 0.0677, 0.426], ["O", 0.7115, 0.1613, 0.6041], ["Ta", 0.3337, 0.5046, 0.6541], ["O", 0.9054, 0.1037, 0.6511], ["O", 0.676, 0.4077, 0.5995], ["O", 0.5102, 0.2033, 0.3287], ["O", 0.7968, 0.6699, 0.3957], ["O", 0.6995, 0.8615, 0.6871], ["Ta", 0.9009, 0.6082, 0.3601], ["O", 0.2154, 0.4977, 0.3909], ["Be", 0.7256, 0.4152, 0.5016], ["O", 0.1741, 0.3228, 0.6339], ["O", 0.8907, 0.2652, 0.7895], ["Ta", 0.7718, 0.763, 0.7226], ["O", 0.6934, 0.77, 0.4716], ["Ta", 0.8038, 0.8503, 0.2796], ["O", 0.0066, 0.7952, 0.4561], ["O", 0.9507, 0.9817, 0.4877], ["Ta", 0.7109, 0.0013, 0.6416], ["O", 0.7249, 0.2807, 0.4812], ["O", 0.7308, 0.9542, 0.3115], ["O", 0.1056, 0.6176, 0.4642], ["O", 0.2784, 0.4644, 0.7223], ["O", 0.0527, 0.5043, 0.7294], ["O", 0.8672, 0.5435, 0.5235], ["O", 0.2583, 0.1623, 0.7046], ["Ta", 0.0527, 0.4385, 0.431], ["O", 0.4071, 0.7158, 0.7782], ["O", 0.5946, 0.0069, 0.789], ["Ta", 0.3915, 0.8794, 0.7853], ["O", 0.9952, 0.1749, 0.3054], ["O", 0.1942, 0.7796, 0.7554], ["O", 0.0601, 0.2124, 0.7344], ["O", 0.8988, 0.9621, 0.2301], ["O", 0.77, 0.8247, 0.7903], ["Ta", 0.1255, 0.3647, 0.564], ["O", 0.8732, 0.9736, 0.3897], ["O", 0.9644, 0.9334, 0.7074], ["O", 0.8143, 0.311, 0.6933], ["Ta", 0.0525, 0.6676, 0.7112], ["Ta", 0.6977, 0.8099, 0.856], ["Ta", 0.8094, 0.3483, 0.6266], ["O", 0.4504, 0.5227, 0.4413], ["O", 0.3912, 0.7015, 0.6651], ["O", 0.5418, 0.6202, 0.8385], ["Ta", 0.4265, 0.5416, 0.7824], ["Ta", 0.8102, 0.1043, 0.3617], ["Ta", 0.3643, 0.4606, 0.3786], ["O", 0.4624, 0.0749, 0.5227], ["O", 0.5347, 0.2953, 0.6813], ["O", 0.2082, 0.7653, 0.5518], ["Be", 0.0871, 0.8596, 0.3294], ["O", 0.2556, 0.5596, 0.5934], ["Ta", 0.6303, 0.8196, 0.5364], ["Ta", 0.3656, 0.1325, 0.375], ["O", 0.6247, 0.2721, 0.7714], ["O", 0.973, 0.3832, 0.5903], ["Ta", 0.5914, 0.0986, 0.4705], ["O", 0.1216, 0.0339, 0.6168], ["O", 0.3069, 0.3844, 0.5356], ["O", 0.7606, 0.6873, 0.6525], ["O", 0.8942, 0.6755, 0.7328], ["O", 0.0767, 0.3799, 0.4934], ["O", 0.414, 0.357, 0.7812], ["O", 0.6667, 0.0657, 0.4057], ["O", 0.5204, 0.5915, 0.3413], ["Ta", 0.0764, 0.1057, 0.6786], ["O", 0.3399, 0.2781, 0.3974], ["O", 0.9082, 0.4738, 0.4003], ["Ta", 0.8605, 0.8451, 0.4375], ["O", 0.9354, 0.8096, 0.3118], ["Ta", 0.4828, 0.5055, 0.2726], ["O", 0.5403, 0.8148, 0.8917], ["O", 0.3116, 0.3786, 0.3099], ["Ta", 0.0851, 0.3717, 0.765], ["O", 0.6521, 0.6809, 0.2543], ["Be", 0.5152, 0.3513, 0.6295], ["Ta", 0.4333, 0.2274, 0.7391], ["Ta", 0.0029, 0.9877, 0.5566], ["O", 0.5788, 0.6115, 0.7365], ["O", 0.5877, 0.4169, 0.4976], ["O", 0.9563, 0.2578, 0.3992], ["O", 0.7885, 0.7408, 0.8965], ["O", 0.2194, 0.4399, 0.8144], ["O", 0.0307, 0.1706, 0.5572], ["O", 0.2071, 0.0039, 0.3431], ["Ta", 0.7949, 0.6169, 0.5978], ["O", 0.7649, 0.225, 0.3191], ["O", 0.6436, 0.9774, 0.5008], ["O", 0.3531, 0.8775, 0.8531], ["O", 0.3778, 0.5243, 0.2201], ["O", 0.4751, 0.475, 0.6364], ["H", 0.9789, 0.1329, 0.272], ["H", 0.6347, 0.2427, 0.1925], ["H", 0.0944, 0.2443, 0.3084], ["H", 0.4234, 0.5899, 0.1929], ["H", 0.8286, 0.0936, 0.8546], ["H", 0.8699, 0.7989, 0.9168], ["H", 0.4633, 0.7194, 0.8942], ["H", 0.4222, 0.8688, 0.8745]]}, "definitions": "The barrier for holes is the channel's valence edge less the insulator's, and that for electrons is the insulator's conduction edge less the channel's. By our own rule, the glass's valence edge passes over one filled level for every 20 anions, which in oxides usually puts it 0.2 to 0.7 eV under the highest, and with nitrogen can put it further. Its conduction edge passes over up to as many empty levels that are spread over fewer than ten atoms.", "run_times": ["r²SCAN and HSE06 on the channel in our DFT code, 2 runs (3 to 12 atoms): 8 to 30 s each on 16 vCPUs (AMD EPYC, Intel Xeon).", "melt, quench and vibrations of the glass with PET-MAD, 6 runs (97 atoms): 1,395 to 1,918 s each on 4 vCPUs (AMD EPYC).", "r²SCAN relaxation of the glass in our DFT code, 6 runs (97 atoms): 263 to 558 s each on 16 vCPUs (AMD EPYC, Intel Xeon).", "levels of the glass in our DFT code, once with HSE06 and twice with dielectric-dependent PBE0, 6 runs (97 atoms): 185 to 330 s each on 16 vCPUs (AMD EPYC).", "melt and quench of the film with PET-MAD, 16 runs (123 atoms): 1,360 to 2,225 s each on 4 vCPUs (AMD EPYC).", "relaxation of the sheet on the film with PET-MAD and D3, 16 runs (159 atoms): 484 to 1,127 s each on 4 vCPUs (AMD EPYC).", "r²SCAN+rVV10 relaxation of the stack in our DFT code, 16 runs (159 atoms): 62 to 156 s each on 16 vCPUs (AMD EPYC, Intel Xeon)."]}